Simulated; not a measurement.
{"formula": "Pd5Cu7", "space_group": "C2/m", "property": "Bader charges", "method": {"name": "r²SCAN, with Bader's analysis of the density", "program": "our DFT code", "known_error": "In our tests on over 100 crystals, our DFT code's and VASP's mean charges of an element differed by 0.01 e in the median, and by about 0.3 e at most, in perchlorates, where our DFT code's match a calculation with all the electrons."}, "notes": ["Sites are numbered by element in the order of the structure's list, and are given only where an element's atoms differ by 0.05 e or more.", "A Bader charge is not an oxidation state: in a salt it's usually smaller, and in an alloy it also counts how the atoms share the space.", "Our own script averages the atoms' charges, and gives any maximum of the density on a bond between two like atoms of a non-metal or metalloid to those atoms.", "Electrons between the atoms, as in an electride, count as an atom's unless the density has a maximum there."], "values": {"mean_charges_e": {"Pd": -0.26, "Cu": 0.19}, "charges_of_unlike_sites_e": {"Pd1": -0.33, "Pd2": -0.22, "Pd3": -0.27}, "mean_basin_volumes_Å3": {"Pd": 15.4, "Cu": 11.4}}, "structure": {"cell": {"a": 13.414, "b": 2.71, "c": 9.781, "beta": 118.34}, "sites": [["Pd", "2a", 0, 0, 0], ["Pd", "4i", 0.16, 0, 0.4923], ["Pd", "4i", 0.298, 0, 0.2416], ["Cu", "2d", 0, 0.5, 0.5], ["Cu", "4i", 0.033, 0, 0.7532], ["Cu", "4i", 0.3343, 0, 0.0051], ["Cu", "4i", 0.3688, 0, 0.7519]], "relaxed_in": "r²SCAN", "starting_structure": "a calculated one from the Alexandria database"}, "ground_state": {"method": "r²SCAN", "program": "our DFT code", "energy_above_hull_meV_per_atom": 33, "magnetic_order": "none"}, "notes_on_the_results": {"notes": ["The remaining notes are on the crystal's structure and ground state.", "Another structure of this formula, one from Alexandria in space group C2/m too but with its atoms arranged differently, lies 12 meV per atom below the crystal."]}, "run_times": {"this_property": ["Our DFT code, r²SCAN single point with Bader charges (12 atoms, 576 k-points): 39 s on 16 vCPUs (Intel Xeon)."]}}